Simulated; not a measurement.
{"series": "Capture at the (0/-1) level of Zn_Al in α-Al₂O₃, alone and with a neighbouring defect", "what_changes": "the neighbour", "about": "These values are gathered from the members' own records, and the series may have further members that aren't given here. A pair of members is compared in the methods that have both. The methods disagree on it if two put it in opposite orders, each by more than any stated margin, and it's otherwise too close to tell if one is within that margin. Signs are counted likewise. A percentage is null where the mean size is within the margin. Agreement between methods doesn't show that they're right.", "quantities": [{"quantity": "the level above the valence band, in eV", "methods_and_checks": ["DFT, in supercells of 120 to 224 sites, with the screened hybrid HSE06, r²SCAN with 1/ε∞ of exact exchange (DD-r²SCAN), the middle-range hybrid HISS and plain r²SCAN. Each has its own band edges and its own curves, along the line between the two charges' minima. A small v is a vacancy. HSE06's levels passed their lab check, missing 55 measured ones, mostly in Si, Ge and GaN, by 0.13 eV on average (10% of the gap), while HISS's and r²SCAN's failed it. HSE06's differences within a host missed by 0.14 eV, nearly their own mean size, its only three in oxides were about 0.4 eV too shallow, and no gate oxide or silicon nitride was checked."], "members": [{"member": "Zn_Al", "note": "Its own record has further notes.", "DD-r²SCAN": 1.99, "HISS": 1.46, "r²SCAN": 0.76}, {"member": "Zn_Al–v_Al", "note": "Its own record has further notes. The search for starts, in HSE06 or r²SCAN, met a state well under its own lowest Zn_Al–v_Al(0), at this charge or another, in which the host had rearranged further or another defect had formed. That state wasn't taken as a start.", "DD-r²SCAN": 2.52, "HISS": 1.98, "r²SCAN": 0.77}, {"member": "Zn_Al–v_O", "DD-r²SCAN": 5.2, "HISS": 4.71, "r²SCAN": 3.18}, {"member": "C_Al–Zn_Al", "note": "Its own record has further notes. In C_Al–Zn_Al(-1), C has left its site.", "DD-r²SCAN": 6.17, "HISS": 5.81, "r²SCAN": 4.27}, {"member": "C_O–Zn_Al", "note": "0 is never the stable charge. Its own record has further notes.", "DD-r²SCAN": 4.2, "HISS": 3.86, "r²SCAN": 2.38}, {"member": "N_O–Zn_Al", "DD-r²SCAN": 3.1, "HISS": 2.63, "r²SCAN": 1.37}, {"member": "Mg_Al–Zn_Al", "note": "Its own record has further notes.", "DD-r²SCAN": 1.87, "HISS": 1.33, "r²SCAN": 0.64}, {"member": "Ca_Al–Zn_Al", "note": "Its own record has further notes.", "DD-r²SCAN": 2.24, "HISS": 1.99, "r²SCAN": 0.09}, {"member": "Zn_Al–Zn_Al", "note": "Its own record has further notes.", "DD-r²SCAN": 2.0, "HISS": 1.47}, {"member": "Ga_Al–Zn_Al", "DD-r²SCAN": 2.0, "HISS": 1.47, "r²SCAN": 0.75}, {"member": "Ge_Al–Zn_Al", "note": "-1 is never the stable charge.", "DD-r²SCAN": 7.74, "HISS": 7.35, "r²SCAN": 5.69}, {"member": "La_Al–Zn_Al", "DD-r²SCAN": 2.62, "HISS": 2.1, "r²SCAN": 1.08}, {"member": "Hf_Al–Zn_Al", "note": "Its own record has further notes.", "DD-r²SCAN": 8.36, "HISS": 8.01, "r²SCAN": 6.49}]}, {"quantity": "the mean of the two charges' relaxation energies, in eV", "methods_and_checks": ["DFT, in supercells of 120 to 224 sites, with the screened hybrid HSE06, r²SCAN with 1/ε∞ of exact exchange (DD-r²SCAN), the middle-range hybrid HISS and plain r²SCAN. Each has its own band edges and its own curves, along the line between the two charges' minima. A small v is a vacancy. These missed their lab check: 20 in HSE06, mostly in GaN, were too large by 0.17 eV on average (53% of their mean), as an offset and not a factor, though changes within a host were good to 28%."], "members": [{"member": "Zn_Al", "note": "Its own record has further notes. r²SCAN's rests on an extended curve.", "HISS": 1.36, "r²SCAN": 0.73}, {"member": "Zn_Al–v_Al", "note": "Its own record has further notes.", "DD-r²SCAN": 1.64, "HISS": 1.64}, {"member": "Zn_Al–v_O", "HISS": 1.78, "r²SCAN": 1.62}, {"member": "C_Al–Zn_Al", "note": "Its own record has further notes. In C_Al–Zn_Al(-1), C has left its site.", "DD-r²SCAN": 2.22, "HISS": 2.17, "r²SCAN": 2.01}, {"member": "C_O–Zn_Al", "note": "0 is never the stable charge. Its own record has further notes.", "DD-r²SCAN": 3.38, "HISS": 3.49, "r²SCAN": 2.8}, {"member": "N_O–Zn_Al", "DD-r²SCAN": 1.63, "HISS": 1.65, "r²SCAN": 1.14}, {"member": "Mg_Al–Zn_Al", "note": "Its own record has further notes.", "DD-r²SCAN": 1.29, "HISS": 1.25, "r²SCAN": 0.63}, {"member": "Ca_Al–Zn_Al", "note": "Its own record has further notes.", "DD-r²SCAN": 3.96, "HISS": 4.1}, {"member": "Zn_Al–Zn_Al", "note": "Its own record has further notes.", "DD-r²SCAN": 1.42, "HISS": 1.38, "r²SCAN": 0.56}, {"member": "Ga_Al–Zn_Al", "DD-r²SCAN": 1.4, "HISS": 1.37, "r²SCAN": 0.72}, {"member": "Ge_Al–Zn_Al", "note": "-1 is never the stable charge. HSE06's and r²SCAN's rest on an extended curve.", "DD-r²SCAN": 2.27, "HISS": 2.27, "r²SCAN": 1.96}, {"member": "La_Al–Zn_Al", "DD-r²SCAN": 1.52, "HISS": 1.52, "r²SCAN": 0.95}, {"member": "Hf_Al–Zn_Al", "note": "Its own record has further notes. r²SCAN's rests on an extended curve.", "DD-r²SCAN": 1.23, "HISS": 1.22, "r²SCAN": 1.42}]}, {"quantity": "the classical barrier to capturing an electron, in eV, where the level is in the gap and the curves give one under 2.5", "methods_and_checks": ["DFT, in supercells of 120 to 224 sites, with the screened hybrid HSE06, r²SCAN with 1/ε∞ of exact exchange (DD-r²SCAN), the middle-range hybrid HISS and plain r²SCAN. Each has its own band edges and its own curves, along the line between the two charges' minima. A small v is a vacancy. These missed their lab check: half of 16 in HSE06 were 0.12 to 2.3 eV where the measured activation energy is under 0.09, so a high one doesn't show that the real capture is slow."], "members": [{"member": "Zn_Al", "note": "Its own record has further notes. HSE06's is over 2.5."}, {"member": "Zn_Al–v_Al", "note": "Its own record has further notes. HSE06's is not found, as the level stops moving. In HSE06 the carrier moves to other atoms on the way to the conduction band, and the curves follow it."}, {"member": "Zn_Al–v_O"}, {"member": "C_Al–Zn_Al", "note": "Its own record has further notes. In C_Al–Zn_Al(-1), C has left its site."}, {"member": "C_O–Zn_Al", "note": "0 is never the stable charge. Its own record has further notes. HSE06's, HISS's and r²SCAN's rest on an extended curve.", "HISS": 0.0, "r²SCAN": 0.0}, {"member": "N_O–Zn_Al", "note": "HSE06's is over 2.5."}, {"member": "Mg_Al–Zn_Al", "note": "Its own record has further notes. HSE06's is over 2.5."}, {"member": "Ca_Al–Zn_Al", "note": "Its own record has further notes. HSE06's is 0.2 to 0.4, by where the extension begins."}, {"member": "Zn_Al–Zn_Al", "note": "Its own record has further notes. HSE06's is over 2.5."}, {"member": "Ga_Al–Zn_Al", "note": "HSE06's is over 2.5."}, {"member": "Ge_Al–Zn_Al", "note": "-1 is never the stable charge. HSE06's, DD-r²SCAN's and r²SCAN's rest on an extended curve.", "DD-r²SCAN": 0.0, "HISS": 0.0, "r²SCAN": 0.03}, {"member": "La_Al–Zn_Al", "note": "HSE06's is over 2.5."}, {"member": "Hf_Al–Zn_Al", "note": "Its own record has further notes. DD-r²SCAN's, HISS's and r²SCAN's rest on an extended curve.", "DD-r²SCAN": 0.06, "HISS": 0.01, "r²SCAN": 0.08}]}, {"quantity": "the classical barrier to capturing a hole, in eV, where the level is in the gap and the curves give one under 2.5", "methods_and_checks": ["DFT, in supercells of 120 to 224 sites, with the screened hybrid HSE06, r²SCAN with 1/ε∞ of exact exchange (DD-r²SCAN), the middle-range hybrid HISS and plain r²SCAN. Each has its own band edges and its own curves, along the line between the two charges' minima. A small v is a vacancy. These missed their lab check: half of 16 in HSE06 were 0.12 to 2.3 eV where the measured activation energy is under 0.09, so a high one doesn't show that the real capture is slow."], "members": [{"member": "Zn_Al", "note": "Its own record has further notes. HSE06's, HISS's and r²SCAN's rest on an extended curve.", "HISS": 0.01, "r²SCAN": 0.0}, {"member": "Zn_Al–v_Al", "note": "Its own record has further notes. HSE06's, DD-r²SCAN's, HISS's and r²SCAN's rest on an extended curve.", "HISS": 0.03, "r²SCAN": 0.02}, {"member": "Zn_Al–v_O"}, {"member": "C_Al–Zn_Al", "note": "Its own record has further notes. In C_Al–Zn_Al(-1), C has left its site."}, {"member": "C_O–Zn_Al", "note": "0 is never the stable charge. Its own record has further notes. HSE06's is not found, as the level stops moving."}, {"member": "N_O–Zn_Al", "note": "DD-r²SCAN's and r²SCAN's rest on an extended curve.", "r²SCAN": 0.05}, {"member": "Mg_Al–Zn_Al", "note": "Its own record has further notes. HSE06's and r²SCAN's rest on an extended curve. In DD-r²SCAN and HISS the carrier moves to other atoms on the way to the valence band, and the curves follow it.", "HISS": 0.04, "r²SCAN": 0.0}, {"member": "Ca_Al–Zn_Al", "note": "Its own record has further notes.", "DD-r²SCAN": 0.06}, {"member": "Zn_Al–Zn_Al", "note": "Its own record has further notes. HSE06's, DD-r²SCAN's, HISS's and r²SCAN's rest on an extended curve.", "HISS": 0.01, "r²SCAN": 0.01}, {"member": "Ga_Al–Zn_Al", "note": "HSE06's, HISS's and r²SCAN's rest on an extended curve.", "HISS": 0.01, "r²SCAN": 0.0}, {"member": "Ge_Al–Zn_Al", "note": "-1 is never the stable charge. HSE06's is over 2.5."}, {"member": "La_Al–Zn_Al", "note": "HISS's and r²SCAN's rest on an extended curve.", "r²SCAN": 0.04}, {"member": "Hf_Al–Zn_Al", "note": "Its own record has further notes. HSE06's is over 2.5."}]}]}